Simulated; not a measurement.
{"formula": "K2LiTaO4", "space_group": "I-4", "property": "refractive index and optical absorption", "method": {"name": "r²SCAN by independent particles, moved to HSE06's gap, without excitons, local fields, phonons or spin–orbit coupling", "program": "dft", "known_error": "In our tests on 54 crystals with direct gaps over 1.2 eV, it missed the refractive index measured below the gap by 3% on average, while Abbe numbers were about a quarter too high, and absorption near the edge was often only half the measured."}, "notes": ["The onsets share the error of HSE06's gap. In our tests on 35 oxides of early transition metals to which it gave over 4 eV, HSE06's gap was always wider than the measured one, mostly an edge of absorption, by 1.0 eV on average.", "The remaining notes are on the crystal's structure and ground state.", "In a wide-gap oxide of Ti, V, Nb, Ta, Mo or W, the gap in r²SCAN is typically 0 to 15% below the measured edge of absorption, by our tests."], "structure": {"cell": {"a": 5.805, "c": 7.73}, "sites": [["K", "2a", 0, 0, 0], ["K", "2c", 0, 0.5, 0.25], ["Li", "2b", 0, 0, 0.5], ["Ta", "2d", 0, 0.5, 0.75], ["O", "8g", 0.1386, 0.2728, 0.617]], "relaxed_in": "r²SCAN", "starting_structure": "a calculated one from the Alexandria database"}, "values": {"refractive_index_at_long_wavelengths": 1.7, "electronic_permittivity": 2.87, "refractive_index_at_589_nm": 1.72, "refractive_index_at_589_nm_by_polarisation": {"across c": 1.72, "along c": 1.7}, "birefringence_at_long_wavelengths": 0.019, "birefringence_at_589_nm": 0.019, "abbe_number": 47, "onset_of_direct_absorption_at_1_per_μm_eV": 6.75, "onset_above_band_gap_eV": 0.82, "onset_of_direct_absorption_at_10_per_μm_eV": 7.16, "direct_absorption_at_589_nm_per_μm": 0, "efficiency_of_an_ideal_solar_cell_0.5_μm_thick_by_direct_absorption_percent": 0.0}, "ground_state": {"method": "r²SCAN", "program": "dft", "energy_above_hull_meV_per_atom": 39, "magnetic_order": "none"}, "notes_on_the_results": {"notes": ["Every transition is moved up by 0.93 eV, which makes the least direct gap 5.93 eV, as in HSE06. That is also its band gap.", "The transition across r²SCAN's least direct gap, at Γ, is weak: its Kane energy 2|p|²/m is 0.01 eV, as a mean over polarisations (0.02 across c and 0.00 along c). That is summed over the 2 transitions within about 0.03 eV of the lowest. The first transition at that point whose mean Kane energy is 1 eV or more lies 1.59 eV higher.", "Direct absorption that is under 1 per μm, but can still matter in a thick piece, begins at the least direct gap of 5.93 eV.", "The polarisations' onsets lie close together: their spread, from where one reaches 1 per μm to where all do, is 0.02 eV.", "Up to 13 eV, the mean ε₂, smoothed by 0.1 eV, has peaks of 5.5 at 8.0 eV and 4.8 at 10.0 eV."]}, "run_times": {"this_property": ["HSE06 single point with band energies (8 atoms, 4×4×4 k-mesh, bands at 3 k-points): 12 s on 16 vCPUs (Intel Xeon).", "r²SCAN single point with independent-particle optics (8 atoms, 5×5×5 k-mesh, 62 bands, k·p interpolation between the k-points): 34 s on 4 vCPUs (Intel Xeon).", "r²SCAN single point with independent-particle optics (8 atoms, 5×5×5 k-mesh, 1 k-point for the optics, 22 empty bands): 17 s on 4 vCPUs (Intel Xeon).", "Together these used 6.6 vCPU-minutes."]}}